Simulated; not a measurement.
{"material": "amorphous SiO₂/largely crystalline HfO₂ with an oxide layer of 50% Ga and 50% In, at 10.9×10¹⁴ cations/cm²", "family": "thinner and thicker dipole layers between amorphous silica and largely crystalline hafnia", "design": {"dopant": "In", "codopant": "Ga", "share": 50, "cations": 12}, "added_cations_1e14_per_cm2": {"Ga": 5.44, "In": 5.44}, "method": "Learned potentials made this structure. NEP89 quenched the two films, and PET-MAD relaxed them, and then, with every mass set to 25 u, melted the middle of the stack at 5000 K, held it at 3200 K for 4.5 ps, cooled it to 1400 K in 9 ps and then to 100 K, and relaxed it. r²SCAN at 500 eV (PAW, Γ point, dipole correction) then relaxed it for up to 12 steps, towards 0.12 eV/Å. Atoms tagged 0 stayed where the potentials put them, and those tagged 2 moved as one body. The undoped stacks' and crystalline oxides' values were calculated beforehand in the DFT code, with the same PAW files. A threshold shift is the vacuum step of a blank, which is the same stack with a layer of HfO₂, less this stack's. The blank's layer has as many cations as this one. What HSE06 adds to the blank is taken from a blank with eight. No cell was tested for whether bonds still join the silica to the hafnia.", "check_against_measurements": "At this dose the method failed its check. With La, Al and Y, mean shifts from the blank were 0.37 V off, where predicting no shift gives 0.29, though the three came out in the measured order. From the stack with no layer, which wasn't the check's zero, they were 0.20 V off. The measured values were interpolated or scaled from other doses, and the other elements and quantities are unchecked at this one. No measured shift was compared for Ga. No measured shift was compared for In.", "limits": "There is no silicon channel, gate metal or fixed charge, and the layer was put at the interface by hand. The potentials have no explicit long-range electrostatics. PET-MAD's energies favour large dipoles more than r²SCAN's do, so it probably exaggerates differences between layers. The slab's free faces can set its gap. The melt's height is fixed by an assumed volume for each oxide, which the added thickness mostly repeats.", "note": "This is one small glass. Its step scatters from glass to glass by 0.6 to 1.2 V, depending on the layer, so only the mean of many is a prediction. A state's shares are as the DFT code divides it among the atoms, and another division would give other shares.", "zero_of_the_shifts": "The blank only adds HfO₂ to HfO₂, which should shift nothing, yet its vacuum step lies 0.41 ± 0.05 V from that of the stack with no layer, for an unknown cause. So the zero of these shifts is unsure by about that much, and those from the blank were mostly more negative than the measured ones. This layer's mean shift is negative from the blank and positive from the stack with no layer, so the calculation doesn't show which way it moves a threshold.", "threshold_shift_of_all_cells_V": {"mean": -0.045, "standard_error": 0.074, "cells": 126, "mean_from_the_stack_with_no_layer": 0.359}, "r2SCAN": {"vacuum_step_hafnia_less_silica_eV": -1.924, "slab_gap_eV": 3.319, "highest_filled_state_shares": {"O": 0.95, "Si": 0.03, "Hf": 0.0, "Ga": 0.0, "In": 0.01}, "lowest_empty_state_shares": {"O": 0.57, "Si": 0.03, "Hf": 0.04, "Ga": 0.07, "In": 0.28}, "threshold_shift_V": 1.224, "largest_force_left_eV_per_angstrom": 0.05, "dopants": {"Ga": {"effective_coordination_number": 4.05, "oxygen_bond_angstrom": 1.855, "share_of_its_oxygens_on_Si": 0.43, "share_of_its_oxygens_on_Hf": 0.43}, "In": {"effective_coordination_number": 4.75, "oxygen_bond_angstrom": 2.145, "share_of_its_oxygens_on_Si": 0.46, "share_of_its_oxygens_on_Hf": 0.46}}, "Si_O_Si_bridges": 40, "oxygens_on_one_Si": 17, "O_O_bonds": 0}, "structure_from_the_learned_potentials": {"cell_angstrom": [10.5, 10.5, 30.0], "elements": "O O O O O O Si Si O Si Si O Si Si O O O Si O O O O O Si O Si O O O O O O Si O O Si Si Si O Si O O O O Si O O O Si O O Si Si Si O Si O O O Si O Si O O O Si O O O Si O O O Hf O Hf O O Hf O O O O O Hf Hf O O O O O O Hf O Hf O O O O Hf O O O O O O Hf Hf Hf Hf O O Hf O O O Hf Hf O O O Hf O O O Hf Hf Hf O Hf O O O Hf Hf O O Hf O O O O O Hf O O Ga O O O O Ga O O Ga In O In O O In Ga O O Ga O In O O In In O Ga O", "tags": "010010110101110000001111100001100101110110010101000011100010001111111111211221122212122212112112111122211112121122222122212122222121121112112111111111111111111111111111111111", "positions_angstrom": [[6.141, 8.973, 7.423], [0.616, 3.536, 13.404], [9.391, 1.949, 9.183], [10.166, 5.298, 6.377], [0.751, 7.759, 10.021], [6.963, 2.756, 8.536], [8.347, 3.236, 9.344], [2.618, 7.792, 12.898], [1.742, 6.793, 5.605], [5.305, 5.68, 10.09], [8.683, 5.002, 6.983], [8.755, 0.374, 11.196], [4.991, 3.982, 14.7], [4.443, 8.73, 10.604], [5.403, 3.307, 6.578], [3.148, 7.397, 7.782], [1.824, 9.548, 8.106], [3.17, 6.574, 6.377], [3.683, 3.306, 8.556], [4.172, 9.455, 9.172], [6.742, 5.498, 10.879], [6.022, 5.205, 14.437], [9.21, 6.621, 11.334], [3.198, 3.468, 10.142], [4.872, 7.216, 10.302], [0.199, 6.823, 6.128], [8.494, 9.266, 6.699], [4.538, 7.1, 5.649], [6.724, 8.22, 5.128], [3.623, 2.216, 11.126], [4.106, 4.74, 10.659], [7.877, 6.436, 6.762], [0.592, 8.653, 8.693], [1.598, 3.604, 10.315], [10.077, 9.801, 9.177], [9.018, 0.4, 9.636], [0.019, 7.58, 11.458], [5.934, 10.165, 12.712], [7.638, 0.006, 8.937], [7.823, 6.04, 12.039], [3.793, 6.781, 13.308], [3.407, 5.007, 6.629], [8.854, 4.558, 8.557], [1.279, 7.036, 12.354], [5.357, 8.448, 6.066], [8.388, 5.041, 13.216], [4.016, 9.436, 6.408], [5.694, 9.529, 11.265], [8.147, 7.855, 5.917], [7.968, 3.675, 6.298], [6.979, 1.038, 6.59], [7.304, 10.127, 7.411], [3.907, 2.038, 12.712], [2.698, 4.271, 16.722], [2.597, 2.705, 16.898], [4.506, 4.257, 7.544], [0.11, 7.644, 7.529], [5.345, 5.358, 8.458], [10.322, 1.161, 12.787], [3.329, 9.028, 7.857], [9.567, 7.525, 5.149], [6.842, 2.643, 6.926], [8.579, 3.508, 10.918], [2.136, 8.59, 14.316], [3.201, 8.769, 11.689], [9.261, 10.327, 12.697], [5.218, 1.088, 12.87], [5.364, 9.184, 13.914], [4.304, 3.486, 13.342], [6.386, 1.649, 16.425], [10.031, 8.94, 12.193], [2.693, 1.401, 13.584], [10.392, 3.643, 24.87], [10.271, 9.193, 19.332], [10.32, 7.866, 20.916], [10.39, 10.334, 23.345], [5.14, 9.215, 23.058], [6.916, 5.337, 21.232], [5.24, 6.741, 20.812], [5.14, 6.493, 22.858], [5.141, 3.964, 23.048], [6.888, 3.644, 24.868], [1.15, 5.899, 19.149], [8.64, 9.219, 23.052], [5.28, 1.306, 20.723], [6.89, 5.082, 23.338], [10.393, 6.45, 24.81], [10.388, 1.2, 24.822], [5.25, 10.405, 19.294], [1.639, 9.214, 23.053], [10.366, 5.35, 21.27], [3.316, 5.381, 21.159], [1.639, 7.741, 24.442], [3.34, 0.588, 21.089], [4.964, 6.343, 17.443], [8.641, 3.968, 23.056], [3.189, 7.519, 17.31], [10.35, 6.472, 14.557], [7.89, 1.267, 15.83], [6.972, 9.232, 19.535], [5.148, 1.242, 22.861], [8.64, 6.496, 22.856], [3.387, 8.89, 24.872], [6.996, 0.072, 21.19], [0.329, 8.189, 17.116], [1.668, 8.546, 19.407], [6.8, 4.032, 19.131], [1.64, 2.494, 24.447], [8.614, 6.592, 20.72], [5.14, 7.743, 24.445], [5.31, 5.417, 19.337], [7.13, 2.566, 20.559], [10.392, 5.08, 23.339], [3.391, 6.447, 24.814], [1.645, 6.491, 22.856], [10.388, 8.891, 24.869], [3.39, 10.328, 23.344], [10.433, 8.259, 15.141], [6.89, 6.45, 24.813], [6.891, 8.892, 24.871], [8.641, 1.248, 22.861], [1.495, 1.38, 20.679], [1.642, 3.961, 23.052], [5.359, 7.469, 15.745], [3.392, 3.641, 24.869], [3.391, 5.08, 23.339], [8.639, 7.746, 24.44], [5.142, 2.496, 24.443], [3.393, 1.199, 24.813], [8.726, 1.409, 20.611], [1.636, 1.241, 22.864], [6.9, 7.906, 21.031], [1.077, 0.595, 18.814], [6.89, 10.334, 23.346], [10.498, 4.134, 19.671], [8.582, 0.006, 19.108], [3.602, 7.907, 20.745], [8.641, 2.496, 24.447], [5.523, 7.878, 18.725], [10.414, 0.014, 21.084], [6.895, 1.201, 24.821], [10.309, 2.617, 21.063], [4.793, 2.966, 19.804], [1.697, 6.989, 20.79], [8.634, 5.064, 19.325], [3.434, 4.921, 18.038], [9.996, 4.759, 14.118], [6.672, 5.26, 17.259], [3.052, 10.23, 17.046], [8.588, 7.971, 19.107], [9.531, 9.896, 14.384], [5.492, 7.025, 13.864], [1.369, 5.162, 16.532], [8.348, 7.858, 15.66], [3.469, 4.187, 19.745], [10.496, 2.948, 11.4], [7.524, 10.279, 13.155], [3.929, 9.102, 15.561], [9.443, 2.655, 18.696], [0.519, 1.411, 15.85], [7.435, 9.664, 15.238], [1.838, 1.084, 17.175], [5.617, 2.686, 15.438], [3.883, 4.712, 15.673], [1.492, 6.771, 17.515], [7.009, 7.206, 12.855], [9.337, 2.426, 16.674], [6.654, 2.453, 17.805], [1.897, 3.186, 19.785], [7.771, 5.821, 15.554], [3.592, 9.138, 18.855], [9.139, 4.222, 15.698], [0.997, 1.794, 14.075], [5.807, 0.092, 16.328]]}, "structure_after_r2SCAN": {"cell_angstrom": [10.5, 10.5, 30.0], "elements": "O O O O O O Si Si O Si Si O Si Si O O O Si O O O O O Si O Si O O O O O O Si O O Si Si Si O Si O O O O Si O O O Si O O Si Si Si O Si O O O Si O Si O O O Si O O O Si O O O Hf O Hf O O Hf O O O O O Hf Hf O O O O O O Hf O Hf O O O O Hf O O O O O O Hf Hf Hf Hf O O Hf O O O Hf Hf O O O Hf O O O Hf Hf Hf O Hf O O O Hf Hf O O Hf O O O O O Hf O O Ga O O O O Ga O O Ga In O In O O In Ga O O Ga O In O O In In O Ga O", "tags": "010010110101110000001111100001100101110110010101000011100010001111111111211221122212122212112112111122211112121122222122212122222121121112112111111111111111111111111111111111", "positions_angstrom": [[6.141, 8.973, 7.423], [0.743, 3.545, 13.278], [9.391, 1.949, 9.183], [10.166, 5.298, 6.377], [0.826, 7.778, 10.006], [6.963, 2.756, 8.536], [8.34, 3.239, 9.341], [2.67, 7.8, 12.82], [1.742, 6.793, 5.605], [5.333, 5.676, 10.083], [8.683, 5.002, 6.983], [8.79, 0.366, 11.178], [5.117, 4.053, 14.527], [4.502, 8.734, 10.574], [5.403, 3.307, 6.578], [3.148, 7.397, 7.782], [1.824, 9.548, 8.106], [3.17, 6.574, 6.377], [3.683, 3.306, 8.556], [4.172, 9.455, 9.172], [6.783, 5.49, 10.856], [6.145, 5.251, 14.193], [9.271, 6.638, 11.212], [3.202, 3.49, 10.125], [4.928, 7.215, 10.309], [0.199, 6.823, 6.128], [8.494, 9.266, 6.699], [4.538, 7.1, 5.649], [6.724, 8.22, 5.128], [3.605, 2.21, 11.074], [4.136, 4.74, 10.658], [7.877, 6.436, 6.762], [0.592, 8.653, 8.693], [1.606, 3.657, 10.266], [10.077, 9.801, 9.177], [9.022, 0.399, 9.618], [0.081, 7.573, 11.422], [6.019, 10.217, 12.609], [7.638, 0.006, 8.937], [7.905, 6.07, 11.955], [3.858, 6.828, 13.276], [3.407, 5.007, 6.629], [8.854, 4.558, 8.557], [1.35, 7.003, 12.286], [5.357, 8.448, 6.066], [8.566, 5.158, 13.169], [4.016, 9.436, 6.408], [5.767, 9.551, 11.178], [8.147, 7.855, 5.917], [7.968, 3.675, 6.298], [6.979, 1.038, 6.59], [7.304, 10.127, 7.411], [3.995, 2.043, 12.634], [2.904, 4.399, 16.56], [2.843, 2.833, 16.726], [4.506, 4.257, 7.544], [0.11, 7.644, 7.529], [5.345, 5.358, 8.458], [10.47, 1.153, 12.641], [3.329, 9.028, 7.857], [9.567, 7.525, 5.149], [6.842, 2.643, 6.926], [8.577, 3.508, 10.915], [2.171, 8.644, 14.191], [3.249, 8.789, 11.635], [9.351, 10.35, 12.655], [5.364, 1.173, 12.719], [5.36, 9.26, 13.765], [4.34, 3.511, 13.239], [6.562, 1.755, 16.251], [10.096, 8.907, 12.221], [2.842, 1.356, 13.551], [10.642, 3.893, 24.633], [10.518, 9.383, 19.079], [10.556, 8.088, 20.672], [10.64, 10.583, 23.108], [5.391, 9.465, 22.82], [7.162, 5.571, 21.011], [5.492, 6.959, 20.573], [5.39, 6.743, 22.621], [5.391, 4.213, 22.811], [7.138, 3.894, 24.63], [1.388, 6.1, 18.931], [8.89, 9.468, 22.815], [5.54, 1.518, 20.491], [7.14, 5.332, 23.101], [10.643, 6.699, 24.573], [10.638, 1.45, 24.584], [5.492, 10.607, 19.078], [1.89, 9.463, 22.816], [10.616, 5.58, 21.031], [3.561, 5.59, 20.932], [1.89, 7.991, 24.205], [3.586, 0.8, 20.862], [5.18, 6.482, 17.24], [8.891, 4.218, 22.819], [3.389, 7.658, 17.036], [10.542, 6.522, 14.509], [8.041, 1.365, 15.621], [7.214, 9.444, 19.288], [5.398, 1.492, 22.624], [8.89, 6.745, 22.618], [3.637, 9.139, 24.635], [7.256, 0.289, 20.941], [0.524, 8.344, 16.942], [1.918, 8.759, 19.186], [7.045, 4.212, 18.891], [1.89, 2.744, 24.209], [8.853, 6.814, 20.477], [5.39, 7.992, 24.208], [5.565, 5.602, 19.125], [7.367, 2.772, 20.344], [10.643, 5.33, 23.102], [3.641, 6.696, 24.577], [1.895, 6.74, 22.619], [10.639, 9.14, 24.632], [3.64, 10.577, 23.107], [10.542, 8.349, 14.986], [7.14, 6.7, 24.576], [7.141, 9.141, 24.633], [8.892, 1.498, 22.624], [1.734, 1.589, 20.459], [1.892, 4.211, 22.815], [5.604, 7.587, 15.568], [3.642, 3.89, 24.632], [3.641, 5.329, 23.102], [8.89, 7.995, 24.203], [5.392, 2.746, 24.206], [3.643, 1.448, 24.576], [8.983, 1.628, 20.355], [1.886, 1.491, 22.626], [7.138, 8.132, 20.789], [1.28, 0.792, 18.61], [7.141, 10.583, 23.108], [10.727, 4.334, 19.455], [8.831, 0.204, 18.849], [3.842, 8.111, 20.521], [8.891, 2.745, 24.21], [5.732, 8.065, 18.502], [10.648, 0.242, 20.861], [7.145, 1.451, 24.584], [10.559, 2.845, 20.86], [5.031, 3.161, 19.568], [1.93, 7.205, 20.557], [8.868, 5.268, 19.107], [3.65, 5.094, 17.849], [10.228, 4.815, 14.048], [6.858, 5.369, 17.015], [3.244, 10.374, 16.847], [8.816, 8.164, 18.868], [9.645, 10.028, 14.324], [5.589, 7.09, 13.715], [1.548, 5.243, 16.385], [8.504, 7.915, 15.477], [3.706, 4.376, 19.547], [10.519, 2.936, 11.309], [7.597, 10.263, 13.103], [3.982, 9.139, 15.379], [9.618, 2.831, 18.546], [0.683, 1.516, 15.719], [7.521, 9.699, 15.166], [2.046, 1.232, 16.971], [5.752, 2.776, 15.284], [4.064, 4.852, 15.502], [1.692, 6.906, 17.27], [7.12, 7.274, 12.742], [9.467, 2.483, 16.538], [6.896, 2.584, 17.609], [2.136, 3.384, 19.565], [7.937, 5.868, 15.278], [3.837, 9.346, 18.645], [9.325, 4.286, 15.589], [1.128, 1.807, 13.933], [5.976, 0.202, 16.224]]}, "run_times": ["melt and quench of 2 cells with the learned potential PET-MAD, 64 runs (174 atoms): 2,272 to 5,808 s each on 4 vCPUs (AMD EPYC, Intel Xeon).", "r²SCAN relaxation, 127 runs (174 atoms): 98 to 1,355 s each on 16 vCPUs (AMD EPYC, Intel Xeon).", "HSE06 single point, 4 runs (174 atoms): 565 to 763 s each on 16 vCPUs (AMD EPYC)."]}